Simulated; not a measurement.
{"formula": "CsCaYCl6", "space_group": "P312", "property": "spin–orbit splittings at the band edges", "method": {"name": "r²SCAN with spin–orbit coupling", "program": "dft", "known_error": "In our tests on 11 semiconductors with no atom heavier than tellurium, r²SCAN's split-off energies were typically 5% under the measured ones (in Carrier and Wei, arXiv:cond-mat/0403409), while its gaps are usually too narrow, and its spin splittings have had only one test against measurement (Sakano et al., arXiv:1205.3005)."}, "notes": ["The bands, and so the gap, were made self-consistent with spin–orbit coupling, with no atom moved.", "Coordinates of k are in the reciprocal axes of the conventional cell.", "The remaining notes are on the crystal's structure and ground state.", "The gap of a halide in r²SCAN+rVV10 is typically 25 to 35% too narrow, by our tests."], "structure": {"cell": {"a": 7.054, "c": 7.351}, "sites": [["Cs", "1a", 0, 0, 0], ["Ca", "1d", "1/3", "2/3", 0.5], ["Y", "1f", "2/3", "1/3", 0.5], ["Cl", "6l", 0.3849, 0.0089, 0.7083]], "relaxed_in": "r²SCAN+rVV10", "starting_structure": "a calculated one from the Alexandria database"}, "values": {"r²SCAN_gap_without_the_coupling_eV": 5.98, "r²SCAN_gap_with_the_coupling_eV": 5.95, "valence_top_at": "near k = (0.33, 0.33, 0.12)", "conduction_bottom_at": "H", "valence_spin_splitting_meV": 15, "conduction_spin_splitting_meV": 25}, "ground_state": {"method": "r²SCAN+rVV10", "program": "dft", "energy_above_hull_meV_per_atom": 38, "magnetic_order": "none"}, "notes_on_the_results": {"notes": ["Without the coupling, neither edge is a threefold level that lies clear of the other bands, so no split-off energy is given.", "Spins at the valence edge: the band's two branches lie 15 meV apart, with their spins along [0 0 1]. The edge is a valley away from the k-points at which time reversal makes them meet, so it has no linear coefficient.", "Spins at the conduction edge: the band's two branches lie 25 meV apart, with their spins along [0 0 1]. The edge is a valley away from the k-points at which time reversal makes them meet, so it has no linear coefficient. Of such points the band comes nearest to the edge at M, 41 meV higher, near which its branches part by 2αk, with α of 0.09 eV Å along [2 1 0] and next to nothing across it."]}, "run_times": {"this_property": ["r²SCAN single point, 2 runs (9 atoms): 7 s (48 k-points) and 17 s (150 k-points) on 4 vCPUs (AMD EPYC).", "r²SCAN single point with band energies, 3 runs (9 atoms, 48 k-points): from 10 s (bands at 15 k-points) to 15 s (bands at 49 k-points) on 4 vCPUs (AMD EPYC), summing to 36 s.", "r²SCAN+SOC single point with band energies (9 atoms, 48 k-points, with a search for the band edges over many further k-points): 22 s on 16 vCPUs (AMD EPYC).", "Together these used 9.9 vCPU-minutes."]}}